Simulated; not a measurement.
{"step": "Al(CH3CH(CH2)CH3)Br2* → AlBr2* + CH3CH(CH2)CH3*", "abbreviations": {"CH3CH(CH2)CH3": "isobutyl, C4H9"}, "face": "Al₃Ta(110)", "about": "Part of a network of reactions for the thermal atomic layer deposition of Al3Ta on itself. The slab was cut from the crystal at rev-vdW-DF2's lattice (a = 3.846, c = 8.550 Å), and is 8.1 Å thick, with its lowest 57% of atoms held and Al outermost. In rev-vdW-DF2 it had the lowest surface energy of 23 endings of 9 low-index faces that aren't polar, each in its smallest cell, at chemical potentials midway between those of the film's equilibria with its two neighbouring solids. In rev-vdW-DF2's tests of this slab with Cl, CO and an adatom, a finer k-mesh than the energies' moved an energy of adsorption by up to 0.01 eV (0.7%), a wider cell (where the site was the same) by 0.01 eV (0.6%), and more held layers by 0.04 eV (2.3%), where the percentages are of those energies' mean size.", "method": "Plane-wave PAW DFT in our DFT code. rev-vdW-DF2 made the structures and vibrations, from starts that learned potentials proposed, and r²SCAN+rVV10, optB88-vdW and RPBE are single points on those structures. optB88-vdW is close kin to rev-vdW-DF2, so their agreement shows little, and RPBE has no dispersion, so it binds large fragments too weakly. A star marks what is adsorbed. Each fragment is alone in its cell on a clean face, where a film that grows is crowded and rough. Energies are electronic, with no zero-point energy unless they say so. The slab is Al66Ta18, with its lowest 48 atoms held, in a cell of 1.40 nm² by 27.5 Å, with a dipole correction. Its k-mesh is 2×2 shifted for structures and 3×3 for energies, which are extrapolated from a Gaussian smearing of 0.2 eV. Each energy had a search for lower electronic states. rev-vdW-DF2's also tested for a magnet, and the other methods have spin only where it found one. Wavenumbers are with the slab held still, so by the reduced mass the stretch of a bond to one of its atoms is too low, by up to about half where that atom is much the lighter. Reactants and products are each at their lowest found, and apart, from runs that aren't among those timed here. Free molecules and solids were relaxed in rev-vdW-DF2 too, in cells and meshes of their own, and each method has one cutoff for them and the slab. Atoms count as bonded within 1.22 times the sum of their covalent radii plus 0.1 Å, and hollows of different stacking aren't told apart.", "search": "The learned potential PET-MAD began 18 scans and 40 guesses with the bonds half made, and refined the lowest, which it also tried at 24 other places. Another learned potential climbed from 32 copies of the lowest tops. DFT tried 4 of the lowest paths, and a lower one may exist. Moves between sites and conformers are taken to be faster than the step. One calculator jumped between all these structures, which is the likely cause of any warning on its trajectory's energy.", "known_errors": ["Against 15 barriers of small molecules on Ru, Rh, Ir and NiAl, derived from measurements (three are those of functionals that match molecular beams, one of them RPBE), the mean absolute error was 0.41 eV (46% of the mean size) in rev-vdW-DF2, 0.50 (55%) in r²SCAN+rVV10, 0.35 (39%) in optB88-vdW and 0.16 (18%) in RPBE. On average rev-vdW-DF2 put the 7 from the gas 0.56 eV (77%) too low, the 5 splittings on the surface 0.29 eV (31%) too low and the 3 recombinations 0.28 eV (22%) too high. In rev-vdW-DF2, 29 differences between them of over 0.2 eV (0.87 on average) were 58% off, and 86% had the right sign. So rev-vdW-DF2 missed our pass mark (0.2 eV and 25%, with differences under 50% off and 85% right in sign). RPBE met it. Trends between faces are barely tested. No measured case had a halogen, a precursor or a large ligand, or was on Mo or a silicide.", "In all 26 whole reactions that were checked against tabulated enthalpies (of metal halides, carbonyls and RuO₄), all four methods put the way from the gaseous precursor to the film too far uphill, by a mean 1.6 to 1.9 eV a molecule (47% to 57% of the mean size). Their spread doesn't show this error, and how it's shared among the steps is unknown.", "A random 162 steps were searched again on PET-MAD alone, about three times as hard and from another seed. In rev-vdW-DF2 its top was over 0.1 eV lower (about 14% of a typical barrier) in 24, and that much higher in 11. Only 10 of the lower ones were converged saddles that lead to the products, and those were at most 0.5 eV lower.", "As a test of the program alone, VASP made r²SCAN+rVV10 single points on the same structures for 1099 steps of smaller fragments without spin. Its barriers differed from our DFT code's by a mean 0.004 eV (0.6% of their mean size), and by at most 0.03."], "outcome": "The top is a saddle that was converged on DFT's forces, with a negative curvature along its mode. DFT relaxations from its two sides gave the structures before and after it. Those could stop at 0.05 eV/Å, so either may be a shelf and no true minimum.", "top_above_the_reactants_eV": {"rev-vdW-DF2": 0.54, "r²SCAN+rVV10": 0.53, "optB88-vdW": 0.56, "RPBE": 0.5, "range": "0.06 eV, 11% of their mean size (0.03 eV without RPBE)"}, "top_above_the_free_molecule_eV": {"rev-vdW-DF2": -1.69, "r²SCAN+rVV10": -1.8, "optB88-vdW": -1.7, "RPBE": -0.48, "range": "1.32 eV, 93% of their mean size (0.11 eV without RPBE)", "signs": "agree"}, "reaction_energy_eV": {"rev-vdW-DF2": 0.54, "r²SCAN+rVV10": 0.62, "optB88-vdW": 0.56, "RPBE": 0.32, "range": "0.30 eV, 59% of their mean size (0.08 eV without RPBE)", "signs": "agree"}, "rates": {"about": "By transition-state theory, at kT/h over the highest in free energy of the top and the two sides, with no tunnelling, diffusion or count of equivalent paths. Where two fragments meet, a constant is per site, and is to be multiplied by both coverages. The adsorbate's atoms vibrate harmonically on a rigid slab, with imaginary modes and those under 50 cm⁻¹ raised to that, which understates the entropy of what is loosely bound.", "°C": [200, 300, 400], "forward": {"rev-vdW-DF2_zero_point_change_to_the_top_eV": 0.0, "rev-vdW-DF2_prefactor_over_the_top_at_300_°C_per_s": "3.4e+12", "log10_rate_constant_per_s": {"rev-vdW-DF2": [6.8, 7.8, 8.6], "r²SCAN+rVV10": [6.9, 7.9, 8.6], "optB88-vdW": [6.6, 7.7, 8.4], "RPBE": [7.2, 8.1, 8.8], "range": [0.6, 0.4, 0.4], "range_without_RPBE": [0.3, 0.2, 0.2]}}, "backward": {"rev-vdW-DF2_zero_point_change_to_the_top_eV": 0.0, "rev-vdW-DF2_prefactor_over_the_top_at_300_°C_per_s": "6.8e+11", "log10_rate_constant_per_s": {"rev-vdW-DF2": [11.9, 11.8, 11.8], "r²SCAN+rVV10": [12.7, 12.6, 12.5], "optB88-vdW": [11.8, 11.8, 11.8], "RPBE": [9.8, 10.2, 10.4], "range": [2.9, 2.4, 2.1], "range_without_RPBE": [0.9, 0.8, 0.7]}}, "from_the_gas": {"about": "Of an ideal gas that is trapped at every collision, and then either leaves or takes this step, on 15 sites a nm².", "collisions_per_site_and_s_at_10_Pa": [5200.0, 4700.0, 4300.0], "log10_chance_per_collision": {"rev-vdW-DF2": [0.0, 0.0, 0.0], "r²SCAN+rVV10": [0.0, 0.0, 0.0], "optB88-vdW": [0.0, 0.0, 0.0], "RPBE": [-1.3, -2.0, -2.5], "range": [1.3, 2.0, 2.5], "range_without_RPBE": [0.0, 0.0, 0.0]}}}, "in_rev-vdW-DF2": {"apart": {"Al(CH3CH(CH2)CH3)Br2*": "Al to 4 Al and 1 Ta; Br to 1 Al (×2)", "AlBr2*": "Al to 4 Al and 1 Ta; Br to 1 Al (×2)", "CH3CH(CH2)CH3*": "C to 1 Al"}, "along_the_path": {"before": {"eV_against_the_top_on_the_structures_mesh": -0.29, "parting_Al1–C4_Å": 2.0, "bonded": "Al to 4 Al and 1 Ta; Br to 1 Al (×2)"}, "top": {"eV_against_the_top_on_the_structures_mesh": 0.0, "parting_Al1–C4_Å": 2.68, "bonded": "Al to 4 Al and 1 Ta; Br to 1 Al; C to 1 Al"}, "after": {"eV_against_the_top_on_the_structures_mesh": -0.05, "parting_Al1–C4_Å": 3.3, "bonded": "Al to 4 Al and 1 Ta; Br to 1 Al; C to 1 Al"}}, "at_the_top": {"bonds_to_the_slab_Å": {"Al1–Ta(s)": [2.67], "Al1–Al(s)": [2.73, 2.91, 3.02, 3.1], "Br3–Al(s)": [2.63], "C4–Al(s)": [2.12]}, "own_bonds_Å": {"Al1–Br2": 2.35, "Al1–Br3": 2.48, "C4–C7": 1.54, "C7–C9": 1.53, "C7–C13": 1.53}, "bader_charge_e": -1.09, "bader_charges_e": {"Al1": 1.23, "Br2": -0.77, "Br3": -0.8, "C4": -0.75, "C7": 0.09, "C9": 0.03, "C13": 0.01}, "work_function_eV": {"clean": 4.01, "with_it": 4.23}, "d_band_centre_of_the_bonded_atoms_when_clean_eV": 0.47, "largest_move_of_a_slab_atom_Å": 0.28, "wavenumbers_cm-1": "86i 28 42 47 57 73 83 86 106 128 141 191 233 256 290 296 368 375 395 498 598 799 904 921 943 986 1049 1143 1156 1191 1298 1314 1339 1359 1374 1429 1436 1446 1452 2823 2894 2915 2927 2939 2951 2982 2989 3002", "structure_Å": "Al1 0.00 0.00 1.44; Br2 1.76 -0.28 2.96; Br3 -1.38 1.69 2.62; C4 -1.05 -2.29 2.34; H5 -1.40 -3.33 2.13; H6 0.01 -2.44 2.63; C7 -1.84 -1.79 3.56; H8 -1.43 -0.81 3.88; C9 -1.66 -2.76 4.73; H10 -2.19 -2.40 5.63; H11 -0.60 -2.88 4.98; H12 -2.06 -3.76 4.47; C13 -3.33 -1.59 3.25; H14 -3.78 -2.54 2.90; H15 -3.48 -0.83 2.46; H16 -3.89 -1.26 4.13; Ta(s) 0.08 0.16 -1.23; Al(s) -1.34 2.33 0.07; Al(s) 1.48 -1.99 -0.08; Al(s) 1.45 2.31 -0.04; Al(s) -1.35 -2.05 0.26"}}, "notes": ["No barrier was sought between the gas and its adsorbed state.", "In r²SCAN+rVV10 the top lies below the reactants or the products, so the barrier is only the rise to the higher of those."], "run_times": ["a search for a fragment's poses with the learned potential PET-MAD (100 atoms): 796 s on 16 vCPUs (AMD EPYC).", "a search for a step's saddles with the learned potential PET-MAD (100 atoms): 1,293 s on 16 vCPUs (Intel Xeon).", "rev-vdW-DF2 search for a saddle and its ends in our DFT code, with the learned potential PET-MAD choosing the steps, 2 runs (100 atoms): 1,014 to 2,261 s each on 16 vCPUs (Intel Xeon).", "rev-vdW-DF2 relaxation of a slab in our DFT code (84 atoms): 35 s on 16 vCPUs (AMD EPYC).", "rev-vdW-DF2 single point on a slab in our DFT code, with a search for lower electronic states, 3 runs (84 to 100 atoms): 17 to 355 s each on 16 vCPUs (AMD EPYC, Intel Xeon).", "r²SCAN+rVV10 single point on a slab in our DFT code, with a search for lower electronic states, 2 runs (84 to 100 atoms): 101 to 648 s each on 16 vCPUs (AMD EPYC, Intel Xeon).", "optB88-vdW single point on a slab in our DFT code, with a search for lower electronic states, 2 runs (84 to 100 atoms): 38 to 65 s each on 16 vCPUs (AMD EPYC).", "RPBE single point on a slab in our DFT code, with a search for lower electronic states, 2 runs (84 to 100 atoms): 43 to 102 s each on 16 vCPUs (AMD EPYC, Intel Xeon).", "searches for saddles and their ends with a learned potential, and not DFT (100 atoms): 21 s on one shared H100.", "rev-vdW-DF2 force constants of an adsorbate by finite differences in our DFT code, 3 runs (100 atoms): 470 to 945 s each on 16 vCPUs (AMD EPYC, Intel Xeon)."]}